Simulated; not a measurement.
{"formula": "SrCoO3", "space_group": "C2/c", "property": "band gap and magnetic moments under pressure", "method": {"name": "r²SCAN+U (U = 2.3 eV on Co), from cells of slightly less and more volume with the shape and atoms relaxed, at 0 K", "program": "dft", "known_error": "In our tests of r²SCAN on nine mostly stiff crystals without moments, the gap's dE/d ln V was on average 1.0 eV from the measured one and its dE/dP 7 meV per GPa, though a soft crystal's error per GPa can be many times that, and those tests say nothing of a magnet's slopes."}, "notes": ["The remaining notes are on the crystal's structure and ground state.", "In our tests on oxides, the gap in r²SCAN with a U missed measured ones by 0.5 eV on average, and was about as often too wide as too narrow.", "r²SCAN+U can choose the wrong magnetic order, or give one to a crystal that really has none."], "caution": "Some of these results are doubtful; see the notes after them.", "values": {"gap_slope_with_pressure_meV_per_GPa": -6.6, "gap_slope_with_log_volume_eV": 0.63, "least_direct_gap_slope_with_log_volume_eV": 0.62, "log_moment_slope_with_log_volume": 0.57, "hydrostatic_bulk_modulus_GPa": 96.1}, "structure": {"cell": {"a": 5.441, "b": 9.309, "c": 4.824, "beta": 98.29}, "sites": [["Sr", "4e", 0, 0.3333, 0.25], ["Co", "4a", 0, 0, 0], ["O", "4e", 0, 0.8463, 0.25], ["O", "8f", 0.2304, 0.0764, 0.3001]], "relaxed_in": "r²SCAN+U (U = 2.3 eV on Co)", "starting_structure": "a calculated one from the Alexandria database"}, "ground_state": {"method": "r²SCAN+U", "program": "dft", "energy_above_hull_meV_per_atom": 7, "band_gap_eV": 1.76, "magnetic_order": "antiferromagnetic"}, "notes_on_the_results": {"notes": ["With 2% less and more volume (steps of 0.02 in ln V), and the shape and atoms relaxed, in the same magnetic order, the pressure changes by +2.02 and −1.82 GPa, which is a bulk modulus of 96.1 GPa. Each 1% of volume changes a by 0.44%, b by 0.36% and c by 0.25%, and the angles too.", "The r²SCAN+U gap changes by −13 meV when squeezed and by +12 meV when stretched, so dE/d ln V is 0.63 eV and dE/dP is −6.6 meV per GPa.", "The least direct gap changes by −13 meV when squeezed and by +12 meV when stretched, so its dE/d ln V is 0.62 eV and its dE/dP is −6.4 meV per GPa.", "The integral of the spin density's size, which is 0.26 μB per atom, changes by −1.13% when squeezed and by +1.13% when stretched, so d ln m/d ln V is 0.57.", "In this method a strain lowers the structure's energy, so it is mechanically unstable, and these results are for it with its symmetry kept.", "A slope of under 1 eV in the volume is within the method's error, so even its sign is unsure."]}, "run_times": {"this_property": ["r²SCAN+U relaxation in a fixed cell, 7 runs (20 atoms, 144 k-points, spin-polarised): from 22 s (1 step) to 53 s (4 steps) on 16 vCPUs (AMD EPYC), summing to 4.0 min.", "r²SCAN+U single point with band energies, 3 runs (20 atoms, 144 k-points, spin-polarised): from 20 s (bands at 48 k-points) to 39 s (bands at 82 k-points) on 16 vCPUs (AMD EPYC), summing to 85 s.", "Together these used 87 vCPU-minutes."]}}